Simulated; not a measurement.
{"formula": "Ti2PdCu3", "space_group": "C2/c", "property": "relaxed structure and formation energy", "method": {"name": "r²SCAN", "program": "dft", "known_error": "On alloys and other crystals with few anions or none in our tests, it missed measured formation enthalpies by 0.05 eV per atom and volumes by 1.5% on average. Its competing phases and elements may have used any of our builds. Put on one zero, their energies agreed within 0.13 meV per atom in nine of ten, but about one magnetic run in fifty ended in another state."}, "notes": ["A learned potential took the relaxation's first steps, and DFT finished it. No distortion of lower symmetry was looked for, except any that an order of spins or orbitals brings, so the crystal may be unstable against one.", "The hull is built from a list of measured and predicted phases of these elements, in the same method. Most of those were relaxed by a learned potential and then loosely by DFT, which in a few left the potential's cell as it was.", "In our tests the cohesive energies of 22 transition metals missed by 0.4 eV per atom on average, and a compound carries its elements' errors in proportion.", "The states at the Fermi level are averaged over about 0.1 eV.", "A label such as Cu1 counts that element's sites, in the structure's order.", "The formation energy is relative to ω-Ti (lower in r²SCAN than its usual form), fcc Pd (ferromagnetic in r²SCAN, unlike the real metal; the moments lower that metal by about 10 meV per Pd atom) and fcc Cu.", "Our list of phases has no other structure of this formula, so none was compared."], "caution": "Some of these results are doubtful; see the notes after them.", "structure": {"cell": {"a": 6.704, "b": 7.403, "c": 6.703, "beta": 100.64}, "sites": [["Ti", "8f", 0.1264, 0.2448, 0.123], ["Pd", "4e", 0, 0.9157, 0.25], ["Cu", "4e", 0, 0.5729, 0.25], ["Cu", "8f", 0.2365, 0.412, 0.5]], "relaxed_in": "r²SCAN", "before_relaxation": {"source": "a calculated one from the Alexandria database", "space_group": "C2/c", "cell": {"a": 6.756, "b": 7.477, "c": 6.767, "beta": 100.55}, "sites": [["Ti", "8f", 0.1248, 0.2451, 0.1243], ["Pd", "4e", 0, 0.915, 0.25], ["Cu", "4e", 0, 0.5734, 0.25], ["Cu", "8f", 0.2373, 0.4124, 0.5]]}}, "values": {"formation_energy_eV_per_atom": -0.214, "energy_above_hull_meV_per_atom": 79, "cohesive_energy_eV_per_atom": 4.41, "band_gap_eV": 0.0, "states_at_fermi_level_per_eV_per_atom": 0.84, "unenhanced_sommerfeld_coefficient_mJ_per_K2_per_mol_of_atoms": 1.98, "density_g_per_cm3": 7.98, "volume_Å3_per_atom": 13.62, "magnetic_order": "antiferromagnetic", "kind_of_order_is_decided_in_this_method": true, "net_moment_μB_per_formula_unit": 0.0, "dimensions_of_bonding": 3, "is_polar": false, "nearest_neighbours_Å": {"Cu–Cu": 2.4, "Pd–Cu": 2.54, "Ti–Ti": 2.55}, "neighbours": {"Ti": "2 Ti at 2.55 and 2.61 Å, 9 Cu at 2.72 to 2.84 Å and 3 Pd (2 at 2.76 and 1 at 2.80 Å)", "Pd": "5 Cu (3 at 2.54 and 2 at 2.65 Å) and 6 Ti (4 at 2.76 and 2 at 2.80 Å)", "Cu1": "4 Cu (2 at 2.40 and 2 at 2.51 Å), 1 Pd at 2.54 Å and 6 Ti (2 at 2.76, 2 at 2.80 and 2 at 2.83 Å)", "Cu2": "3 Cu (1 at 2.40, 1 at 2.41 and 1 at 2.51 Å), 2 Pd at 2.54 and 2.65 Å and 6 Ti at 2.72 to 2.84 Å"}, "shortest_distances_of_other_pairs_Å": {"Pd–Pd": 3.58}, "lowest_mixture_of_other_formulas": [{"formula": "TiCu2", "space_group": "Cmcm", "share_of_atoms": 0.5, "formation_energy_eV_per_atom": -0.129, "structure_is_from": "the Materials Project"}, {"formula": "TiPdCu", "space_group": "Pnma", "share_of_atoms": 0.5, "formation_energy_eV_per_atom": -0.456, "structure_is_by_analogy": true}], "energy_above_that_mixture_meV_per_atom": 79}, "notes_on_the_results": {"notes": ["DFT often gives a metal weak moments that the real one lacks, so this one's may not be real."]}, "run_times": {"relaxation_and_ground_state": ["The learned potential PET-MAD, first guess at the structure, which DFT may not use (12 atoms): 11 s on 4 vCPUs (Intel Xeon).", "r²SCAN single point, 3 runs (12 atoms): from 19 s (60 k-points, spin-polarised) to 23 s (192 k-points, light settings) on 4 vCPUs (Intel Xeon), summing to 63 s.", "r²SCAN single point, 10 runs: from 13 s to 84 s (both of those: 12 atoms, 192 k-points, spin-polarised, light settings) on 16 vCPUs (Intel Xeon), summing to 6.4 min.", "r²SCAN relaxation, 6 runs (12 atoms): from 29 s (600 k-points, 4 steps) to 61 s (256 k-points, spin-polarised, 5 steps) on 16 vCPUs (Intel Xeon), summing to 4.3 min.", "r²SCAN single point with band energies, 2 runs (12 atoms, 600 k-points, spin-polarised): 1.9 min (bands at 363 k-points) and 2.5 min (bands at 362 k-points) on 16 vCPUs (Intel Xeon).", "Together these used 4.1 vCPU-hours."]}}